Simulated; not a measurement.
{"formula": "Li2TlScCl6", "space_group": "R-3", "property": "relaxed structure and formation energy", "method": {"name": "r²SCAN+rVV10", "program": "our DFT code"}, "notes": ["A learned potential took the relaxation's first steps, and DFT finished it. No distortion of lower symmetry was looked for, except any that an order of spins or orbitals brings, so the crystal may be unstable against one.", "The values with spin–orbit coupling rest on a further run, with no atom moved. All the others leave it out. In our tests on six compounds, our DFT code and VASP differed by 0.01 eV per atom on average in the coupling's effect on the formation energy.", "The hull is built from a list of measured and predicted phases of these elements, in the same method. Most of those were relaxed by a learned potential and then loosely by DFT, which in a few left the potential's cell as it was.", "In our tests the cohesive energies of 22 transition metals missed by 0.4 eV per atom on average, and a compound carries its elements' errors in proportion.", "Without spin–orbit coupling, which lowers free atoms of Tl, Pb, Bi and Po, the cohesive energy is too high.", "The formation energy is relative to bcc Li, hcp Tl, hcp Sc (ferromagnetic in r²SCAN+rVV10, unlike the real metal; the moments lower that metal by about 40 meV per Sc atom) and Cl₂ molecules.", "Our list of phases has no other structure of this formula, so none was compared.", "The gap of a halide in r²SCAN+rVV10 is typically 25 to 35% too narrow, by our tests."], "structure": {"cell": {"a": 6.334, "c": 22.45}, "sites": [["Li", "6c", 0, 0, 0.1703], ["Tl", "3a", 0, 0, 0], ["Sc", "3b", 0, 0, 0.5], ["Cl", "18f", -0.0025, 0.3236, 0.5623]], "relaxed_in": "r²SCAN+rVV10", "before_relaxation": {"source": "a calculated one from the Alexandria database", "space_group": "R-3", "cell": {"a": 6.452, "c": 22.865}, "sites": [["Li", "6c", 0, 0, 0.1717], ["Tl", "3a", 0, 0, 0], ["Sc", "3b", 0, 0, 0.5], ["Cl", "18f", 0.001, 0.3228, 0.5612]]}}, "values": {"formation_energy_eV_per_atom": -2.091, "energy_above_hull_meV_per_atom": 26, "cohesive_energy_eV_per_atom": 3.86, "band_gap_eV": 3.9, "gap_is_direct": false, "least_direct_gap_eV": 4.11, "density_g_per_cm3": 3.04, "volume_Å3_per_atom": 26.0, "magnetic_order": "none", "formation_energy_with_spin_orbit_eV_per_atom": -2.072, "band_gap_with_spin_orbit_eV": 3.8, "least_direct_gap_with_spin_orbit_eV": 4.06, "dimensions_of_bonding": 3, "is_polar": false, "nearest_neighbours_Å": {"Sc–Cl": 2.49, "Li–Cl": 2.5, "Tl–Cl": 3.18}, "neighbours": {"Li": "6 Cl (3 at 2.50 and 3 at 2.61 Å) [LiCl₆ octahedron, angles 86 to 95°]", "Tl": "6 Cl at 3.18 Å", "Sc": "6 Cl at 2.49 Å [ScCl₆ octahedron]", "Cl": "1 Sc at 2.49 Å, 2 Li at 2.50 and 2.61 Å and 1 Tl at 3.18 Å"}, "shortest_distances_of_other_pairs_Å": {"Li–Sc": 3.66, "Li–Li": 3.66, "Li–Tl": 3.82}, "lowest_mixture_of_other_formulas": [{"formula": "LiTl2ScCl6", "space_group": "Fm-3m", "share_of_atoms": 0.5, "formation_energy_eV_per_atom": -1.954, "structure_is_from": "the Materials Project"}, {"formula": "LiCl", "space_group": "Fm-3m", "share_of_atoms": 0.3, "formation_energy_eV_per_atom": -2.126, "structure_is_from": "the Materials Project"}, {"formula": "ScCl3", "space_group": "R-3", "share_of_atoms": 0.2, "formation_energy_eV_per_atom": -2.51, "structure_is_from": "the Materials Project"}], "energy_above_that_mixture_meV_per_atom": 26}, "notes_on_the_results": {"notes": ["Through its 6 Cl, Li shares a face with 1 Tl, edges with 3 Li and 3 Sc, and corners with 3 Tl. Through its 6 Cl, Tl shares faces with 2 Li, and corners with 6 Li and 6 Sc. Through its 6 Cl, Sc shares edges with 6 Li, and corners with 6 Tl.", "No moments survive from a start with parallel spins.", "The band gap is indirect, from the zone-boundary point k = (0, 0, 1.5) to the zone-boundary point k = (0.5, 0, 0.5). The least direct gap lies at the zone-boundary point k = (0, 0, 1.5). Here k is in the reciprocal axes of the conventional cell."], "on_the_method": {"known_error": "On compounds with a large volume per atom in our tests, it missed measured formation enthalpies by 0.06 eV per atom and volumes by 1.7% on average. Its competing phases and elements may have used any of our builds. Put on one zero, their energies agreed within 0.13 meV per atom in nine of ten, but about one magnetic run in fifty ended in another state."}}, "run_times": {"relaxation_and_ground_state": ["The learned potential PET-MAD, first guess at the structure, which DFT may not use (10 atoms): 10 s on 4 vCPUs (Intel Xeon).", "Our DFT code, r²SCAN+rVV10 single point, 2 runs (10 atoms): 12 s (25 k-points) and 25 s (36 k-points, spin-polarised) on 4 vCPUs (Intel Xeon).", "Our DFT code, r²SCAN+rVV10 relaxation (10 atoms, 36 k-points, 6 steps): 30 s on 4 vCPUs (Intel Xeon).", "Our DFT code, r²SCAN+rVV10 relaxation (10 atoms, 196 k-points, 2 steps): 11 s on 16 vCPUs (Intel Xeon).", "Our DFT code, r²SCAN+rVV10 single point with band energies (10 atoms, 49 k-points, bands at 64 k-points): 6 s on 16 vCPUs (AMD EPYC).", "Our DFT code, r²SCAN+rVV10 single point with band energies (10 atoms, 49 k-points, bands at 33 k-points): 19 s on 4 vCPUs (Intel Xeon).", "Our DFT code, r²SCAN+rVV10+SOC single point with band energies (10 atoms, 25 k-points, bands at 9 k-points): 4 s on 16 vCPUs (AMD EPYC).", "Together these used 12 vCPU-minutes."]}}